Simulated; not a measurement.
{"formula": "BaGe2F6", "space_group": "C2/c", "property": "surface energy and band edges", "of": {"face": "(1 1 -1)", "termination": "F, with Ge (out of GeF) at 1.47 Å, F (out of GeF) at 1.74 Å, F at 2.53 Å and Ge at 3.43 Å beneath it as cut"}, "method": {"name": "r²SCAN on a slab, with HSE06 for the band edges that are marked so", "program": "dft", "known_error": "In our tests on ten faces, ionisation energies were on average 0.4 eV off in HSE06 and 0.8 in r²SCAN, and up to 1.1 and 1.7 too low (MgO), and seven faces' affinities 0.3 and 0.4 eV off on average, and up to 0.9 and 1.2; the surface energy is untested."}, "notes": ["The band edges are the crystal's own, and leave out the face's states in the gap.", "The cut isn't flat, but goes round some atoms.", "The cut breaks 10.9 Ba–F (2.83 to 2.89 Å) bonds per nm², for the two new faces together.", "The slab is bare and stoichiometric. A learned potential (PET-OMat) chose its cut and starting positions, from which r²SCAN relaxed it, with its middle held. A reconstruction may have been missed.", "The remaining notes are on the crystal's structure and ground state.", "The gap of a halide in r²SCAN is typically 25 to 35% too narrow, by our tests."], "caution": "Some of these results are doubtful; see the notes after them.", "structure": {"cell": {"a": 11.579, "b": 8.097, "c": 8.505, "beta": 126.75}, "sites": [["Ba", "4e", 0, 0.1492, 0.25], ["Ge", "8f", 0.1665, 0.3982, 0.7481], ["F", "8f", 0.1075, 0.3884, 0.1582], ["F", "8f", 0.141, 0.031, 0.0837], ["F", "8f", 0.1976, 0.3661, 0.5592]], "relaxed_in": "r²SCAN", "starting_structure": "a calculated one from the Alexandria database", "slab": {"atoms": 54, "thickness_A": 17.5, "surface_cell": {"a": 7.06, "b": 7.96, "gamma": 102.7}}}, "values": {"surface_energy_J_per_m2": 0.29, "ionisation_energy_eV": 7.08, "electron_affinity_eV": 2.08, "ionisation_energy_hse06_eV": 7.48, "electron_affinity_hse06_eV": 1.74, "gap_at_face_eV": 4.7, "filled_surface_states_above_valence_top_eV": 0.3, "tensile_surface_stress_averaged_over_directions_N_per_m": 0.1, "outer_atoms_move_out_from_slab_middle_A": {"F": -1.4}}, "ground_state": {"method": "r²SCAN", "program": "dft", "energy_above_hull_meV_per_atom": 60, "magnetic_order": "none"}, "notes_on_the_results": {"notes": ["Relaxing moves F atoms by up to 2.0 Å, so the values are of a face that has rearranged, and may no longer end as it was cut.", "Another cut of this face gives 0.24 J/m²."]}, "run_times": {"this_property": ["The learned potential PET-OMat, first guess at the structure, which DFT may not use (18 atoms): 8 s on 4 vCPUs (AMD EPYC).", "The learned potential PET-OMat, screening and relaxations of candidate slabs, 4 runs: from 1.7 min (at most 128 atoms, 1 face) to 11 min (at most 128 atoms, 14 faces) on 16 vCPUs (AMD EPYC), summing to 22 min.", "r²SCAN relaxation in a fixed cell, 10 runs (9 k-points, cell with vacuum): from 13 s (36 atoms, 7 steps) to 85 s (36 atoms, 10 steps) on 16 vCPUs, summing to 7.5 min.", "r²SCAN single point, 10 runs (9 k-points, cell with vacuum): from 9 s (36 atoms) to 35 s (54 atoms) on 16 vCPUs, summing to 3.9 min.", "r²SCAN single point, 8 runs: from 16 s (18 atoms, 36 k-points) to 42 s (36 atoms, 4 k-points, cell with vacuum) on 4 vCPUs (Intel Xeon), summing to 3.8 min.", "r²SCAN single point with band energies, 5 runs (54 atoms, 9 k-points, bands at 20 k-points, cell with vacuum): 25 s to 2.1 min each on 16 vCPUs, summing to 6.4 min.", "r²SCAN single point with band energies, 2 runs (18 atoms, bands at 1 k-point): 13 s (16 k-points) and 13 s (3×3×3 k-mesh) on 4 vCPUs (Intel Xeon).", "HSE06 single point with band energies (18 atoms, 16 k-points, bands at 2 k-points): 19 s on 16 vCPUs (Intel Xeon).", "HSE06 single point, 5 runs (36 atoms, 4 k-points, cell with vacuum): 23 to 61 s each on 16 vCPUs, summing to 3.8 min.", "Together these used 12 vCPU-hours.", "These runs were for 5 cuts of its faces together."]}}